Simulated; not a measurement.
{"formula": "SrZn(AsO4)(OH)", "space_group": "P2_12_12_1", "property": "second-order optical susceptibility", "method": {"name": "r²SCAN perturbation theory to third order, for the electrons at low frequency with the ions held", "program": "The DFT code, with our own scripts for the figures over directions", "known_error": "In our tests on 17 crystals with gaps over 1.5 eV in r²SCAN, a main entry was typically 15% from the one measured with infrared light and at worst 3 times it, in NaNO₂, and small entries were far rougher."}, "notes": ["The response has local fields but no excitons, and keeps r²SCAN's own gap, which is about 3.5 eV on its k-mesh, though a mesh can miss the band edges.", "d is half of χ⁽²⁾, in Voigt's notation with x, y and z along a, b and c. Symmetry, and Kleinman's at low frequency, gives the entries that aren't listed, and all change sign in the inverted crystal.", "A powder's d is Kurtz and Perry's root mean square over orientations, which ignores phase matching. The largest d is a size, without its sign.", "Miller's ratio is the powder's d over the cube of the mean linear susceptibility.", "The groups that contain hydrogen are held in one orientation here. In a real crystal such groups often turn or are disordered, which can average their share of the effect away.", "r²SCAN can make the gap of an oxide of Zn far too narrow and the electrons' response too large, as in our tests it made ZnO's d₃₃ three times what Zu et al. (arXiv:2304.14532) measured.", "The remaining notes are on the crystal's structure and ground state.", "The gap in r²SCAN is typically 20 to 30% too narrow, by our tests."], "structure": {"cell": {"a": 6.035, "b": 7.656, "c": 9.276}, "sites": [["Sr", "4a", 0.0278, 0.1341, 0.1687], ["Zn", "4a", 0.2345, 0.268, 0.5094], ["H", "4a", 0.0144, 0.0031, 0.4917], ["As", "4a", 0.0136, 0.6217, 0.6841], ["O", "4a", 0.005, 0.1115, 0.4365], ["O", "4a", 0.0096, 0.9462, 0.9293], ["O", "4a", 0.0671, 0.7917, 0.5728], ["O", "4a", 0.2288, 0.1457, 0.725], ["O", "4a", 0.2392, 0.6078, 0.7931]], "relaxed_in": "r²SCAN", "starting_structure": "a calculated one from the Materials Project"}, "values": {"powder_d_pm_per_V": 0.15, "largest_d_with_pump_and_harmonic_polarised_alike_pm_per_V": 0.21, "light_polarised_for_that_d": "at θ = 55° from z and φ = 45° from x", "d_pm_per_V": {"d14": -0.18}, "refractive_indices_for_light_polarised": {"along a": 1.78, "along b": 1.778, "along c": 1.8}, "miller_ratio_pm_per_V": 0.015}, "ground_state": {"method": "r²SCAN", "program": "dft", "energy_above_hull_meV_per_atom": 0, "magnetic_order": "none"}, "run_times": {"this_property": ["r²SCAN DFPT Raman tensors and χ⁽²⁾ with their ground state (36 atoms, 12 k-points, 60-point k-mesh for the density and further k-points of its own for the field's response): 3.8 min on 16 vCPUs (Intel Xeon)."]}}